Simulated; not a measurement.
{"formula": "CoZnGa", "space_group": "Pmmm", "property": "orbital make-up of the electronic states", "method": {"name": "r²SCAN, with Löwdin's projections of the states", "program": "our DFT code", "known_error": "In our tests on 61 crystals, our DFT code and VASP agreed within 0.05 eV on a centre and 1 point on a share nine times in ten, but another choice of orbitals often changes a share by 10 to 60% of itself, and typically moves a centre by 0.1 eV, or by 0.3 for an early metal's d and 0.7 for a metal's p."}, "notes": ["Our DFT code projects the states on free atoms' orbitals, made orthogonal by Löwdin's method, and our own script averages over energy, so counts and shares are approximate.", "A shell's centre is the mean energy of the middle 80% of its filled states, over all its element's atoms, and its marks are the means around their 10% and 90% points. Its count includes its share of the bonds, so a formally empty shell has one too.", "In our tests against measurement (in arXiv:1505.05245 and arXiv:2007.11150), r²SCAN put the d states of Zn and Cd 1.6 to 3.2 eV too high.", "Energies are from the Fermi level, and states are counted down to −12 eV, or −17 for Zn 3d, Ga 4s and Ga 4p. A shell may have gaps between its marks, so its centre is a mean and needn't be a level. Weight in a distant band can pull a mark far out, and the centre too.", "Densities of states are of both spins, and are converged to about 5%, except beside narrow peaks and in dips. Those at the Fermi level are averaged over about 0.1 eV, so beside a steep edge they take in its tail.", "The rest of the states lies in shells that aren't named, such as most elements' outer s, or in no orbital, as between the atoms. Most metals' empty p shells aren't projected on, so their neighbours' counts and shares take in part of that weight.", "The remaining notes are on the crystal's structure and ground state.", "r²SCAN can give a metal moments that are too large, or that the real one lacks, and can choose the wrong order."], "structure": {"cell": {"a": 2.63, "b": 3.994, "c": 4.197}, "sites": [["Co", "1a", 0, 0, 0], ["Zn", "1d", 0.5, 0, 0.5], ["Ga", "1f", 0.5, 0.5, 0]], "relaxed_in": "r²SCAN", "starting_structure": "a calculated one from the Alexandria database"}, "values": {"filled_shells": {"Co 3d": {"electrons_per_atom": 8.0, "centre_eV": -1.61, "lower_mark_eV": -3.4, "upper_mark_eV": -0.4}, "Zn 3d": {"electrons_per_atom": 10.0, "centre_eV": -6.96, "lower_mark_eV": -7.4, "upper_mark_eV": -6.5}, "Ga 4s": {"electrons_per_atom": 1.3, "centre_eV": -6.67, "lower_mark_eV": -9.5, "upper_mark_eV": -2.9}, "Ga 4p": {"electrons_per_atom": 2.5, "centre_eV": -3.57, "lower_mark_eV": -7.6, "upper_mark_eV": -0.9}}, "states_at_the_fermi_level_per_eV_per_atom": 0.25, "mean_states_per_eV_per_atom_in_ranges_from_the_fermi_level": {"−1.5 to 0 eV": 1.08, "−0.3 to 0 eV": 0.81, "0 to 0.3 eV": 0.1, "0 to 1.5 eV": 0.32}, "shares_at_the_fermi_level_percent": {"Co 3d": 61, "Ga 4p": 16, "Zn 3d": 2, "Ga 4s": 1, "the rest": 20}, "states_at_the_fermi_level_per_eV_per_atom_of_its_element": {"Co 3d": 0.46, "Zn 3d": 0.015, "Ga 4s": 0.008, "Ga 4p": 0.12}}, "ground_state": {"method": "r²SCAN", "program": "our DFT code", "energy_above_hull_meV_per_atom": 0, "magnetic_order": "antiferromagnetic"}, "notes_on_the_results": {"notes": ["Within 1.5 eV of the Fermi level the density of states, per eV and atom and averaged over about 0.1 eV, is highest (1.72) at −0.70 eV. It stays above half of that from −1.33 to −0.43 eV. Within 1.5 eV of the Fermi level it is lowest (0.085) at +0.20 eV."]}, "run_times": {"this_property": ["Our DFT code, r²SCAN single point with density of states (6 atoms, 9×9×9 k-mesh, 17×17×17 k-mesh for the density of states, spin-polarised): 25 s on 16 vCPUs (AMD EPYC)."]}}